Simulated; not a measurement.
{"formula": "TbMn4Al8", "space_group": "I4/mmm", "property": "electric field gradients and quadrupole couplings", "method": {"name": "r²SCAN", "program": "our DFT code", "known_error": "In our tests on 74 crystals, none a known magnet or with a U, 83 quadrupole couplings lay typically 10% from the measured ones, but small ones can be far off, and in four salts with nearly degenerate d orbitals Fe's Mössbauer splittings were mostly 1.6 to 3 times too large."}, "notes": ["The gradients are for atoms at rest. Vzz is the tensor's principal value of largest size. A coupling is the size of eQVzz/h, for the isotope's tabulated quadrupole moment Q (Stone, IAEA, INDC(NDS)-0833, 2021). A site's number counts its element's sites in the structure's order.", "The gradients are those of the magnetic state, whose order, uneven filling of the orbitals or slight distortion can give a site a gradient or an asymmetry that the structure's symmetry forbids. Where it makes a site's atoms differ, the largest is given. An NQR line leaves out the hyperfine field of that order, which would split it.", "In our tests on five metals of lanthanides with 4f in the core, each relaxed in both codes, our DFT code's and VASP's gradients at atoms other than the lanthanide and Pt differed by up to a quarter, and small ones and their asymmetries by more.", "Any hyperfine field from the 4f moments of Tb is left out.", "The remaining notes are on the crystal's structure and ground state.", "Tb is calculated as trivalent, with its 4f electrons held in the core, so their moment and levels are left out. Its PAW file is pslibrary's, regenerated with an added f projector that was set by agreement with VASP.", "A non-collinear magnetic order, of which none was calculated, may be lower.", "r²SCAN can give a metal moments that are too large, or that the real one lacks, and can choose the wrong order."], "caution": "Some of these results are doubtful; see the notes after them.", "values": {"sites": {"Tb": {"Vzz_1e21_V_per_m2": null}, "Mn": {"Vzz_1e21_V_per_m2": -3.09, "asymmetry": 0.47, "isotope": "55Mn", "quadrupole_coupling_size_MHz": 24.7, "highest_NQR_line_MHz": 7.11}, "Al1": {"Vzz_1e21_V_per_m2": -2.19, "asymmetry": 0.26, "Vzz_axis": "at right angles to c", "isotope": "27Al", "quadrupole_coupling_size_MHz": 7.77, "highest_NQR_line_MHz": 2.3}, "Al2": {"Vzz_1e21_V_per_m2": 3.08, "asymmetry": 0.79, "Vzz_axis": "at right angles to c", "isotope": "27Al", "quadrupole_coupling_size_MHz": 10.9, "highest_NQR_line_MHz": 2.99}}}, "structure": {"cell": {"a": 8.897, "c": 5.088}, "sites": [["Tb", "2a", 0, 0, 0], ["Mn", "8f", 0.25, 0.25, 0.25], ["Al", "8i", 0.3423, 0, 0], ["Al", "8j", 0.2787, 0.5, 0]], "relaxed_in": "r²SCAN", "starting_structure": "a calculated one from the Materials Project"}, "ground_state": {"method": "r²SCAN", "program": "our DFT code", "energy_above_hull_meV_per_atom": 0, "magnetic_order_without_4f_moments": "antiferromagnetic"}, "notes_on_the_results": {"notes": ["In 10²¹ V/m², Vzz comes out as +4.14 (asymmetry 0.00) at Tb. That isn't given as a value, since the 4f electrons are frozen as a round shell, which leaves out their own gradient.", "By Löwdin's projections, Al1's p orbital along the axis of Vzz holds 0.87 electrons, and the two across it 0.71 each on average; Al2's p orbital along the axis of Vzz holds 0.68 electrons, and the two across it 0.86 each on average. These counts move charge from anions to cations, so they compare only between sites with like neighbours, and to about 0.03 electron. In our tests an imbalance of under 0.2 electron followed the gradient poorly.", "At Mn, a coarser mesh of k-points may change the gradient by up to a quarter, or by 0.04 × 10²¹ V/m² where it is small.", "The remaining notes are on the crystal's structure and ground state.", "Against the structure on which the magnetic orders were first compared, the lowest one's relaxation strains the crystal by up to 2.2% and shifts atoms by up to 0.04 Å."]}, "run_times": {"this_property": ["Our DFT code, r²SCAN single point with electric field gradients, 2 runs (26 atoms, spin-polarised): 18 s (128 k-points) and 23 s (250 k-points) on 16 vCPUs (AMD EPYC).", "Our DFT code, r²SCAN single point (26 atoms, 250 k-points, spin-polarised): 29 s on 16 vCPUs (AMD EPYC).", "Together these used 19 vCPU-minutes."]}}